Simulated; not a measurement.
{"formula": "FeTe2O5Br", "space_group": "P2_1/c", "property": "the elastic constants, and the bulk, shear and Young's moduli, in a hybrid", "method": {"name": "small strains in a hybrid, starting from the crystal as relaxed in r²SCANh", "program": "dft", "run_in": "r²SCANh", "as_run": ["The DFT code strained the relaxed crystal in r²SCANh. Its stresses aren't corrected for its coarse k-mesh, since we make no such correction for a magnetic insulator."], "by_quantity": ["bulk modulus: r²SCANh, Hill's mean"], "in_general": "The crystal is strained slightly along each independent direction, in the hybrid that relaxed it and its own magnetic order. Each cell's atoms are relaxed on a coarse k-mesh, and r²SCAN's change of stress on a fine one corrects for that, except in a magnetic or correlated insulator, or where a strain nearly closes r²SCAN's gap. The moduli are Hill's means at 0 K. The DFT code relaxes the crystal and each strained cell's atoms, and gives the stresses. Our own scripts combine them and fit the constants."}, "notes": ["The DFT code strained the relaxed crystal in r²SCANh. Its stresses aren't corrected for its coarse k-mesh, since we make no such correction for a magnetic insulator."], "caution": "Some of these results are doubtful; see the notes after them.", "values": {"bulk_modulus_in_GPa": 35, "shear_modulus_in_GPa": 18, "Young's_modulus_in_GPa": 47}, "structure": {"cell": {"a": 13.52, "b": 6.61, "c": 14.408, "beta": 108.1}, "sites": [["Fe", "4e", 0.0611, 0.2042, 0.1445], ["Fe", "4e", 0.1164, 0.0026, 0.4755], ["Te", "4e", 0.1082, 0.6884, 0.212], ["Te", "4e", 0.1934, 0.5165, 0.519], ["Te", "4e", 0.2767, 0.2138, 0.3584], ["Te", "4e", 0.36, 0.0322, 0.6361], ["Br", "4e", 0.3793, 0.6329, 0.776], ["Br", "4e", 0.4328, 0.719, 0.0419], ["O", "4e", 0.0094, 0.2391, 0.252], ["O", "4e", 0.0361, 0.5126, 0.104], ["O", "4e", 0.0878, 0.7028, 0.4498], ["O", "4e", 0.0956, 0.5777, 0.6359], ["O", "4e", 0.1106, 0.2144, 0.0203], ["O", "4e", 0.1859, 0.0199, 0.3802], ["O", "4e", 0.2054, 0.229, 0.7266], ["O", "4e", 0.2059, 0.0535, 0.8929], ["O", "4e", 0.2272, 0.5862, 0.0905], ["O", "4e", 0.3326, 0.2364, 0.5449]], "relaxed_in": "r²SCANh", "starting_structure": "a measured one from the Crystallography Open Database"}, "notes_on_the_results": {"notes": ["Elastic constants in GPa (atoms relaxed under strains of about 1%, x along a and y in the plane of a and b): C₁₁ = 51.2, C₁₂ = 18.0, C₁₃ = 16.7, C₂₂ = 111, C₂₃ = 22.1, C₃₃ = 58.6, C₄₄ = 28.5, C₅₅ = 11.4, C₆₆ = 13.0, C₁₅ = 3.5, C₂₅ = −1.6, C₃₅ = −10.2, C₄₆ = −5.5.", "A polycrystal, by Hill's mean: bulk modulus 34.9 GPa, shear modulus 18.2 GPa, Young's modulus 46.6 GPa, Poisson's ratio 0.28. The crystal is so anisotropic that the mean is only a rough guide, since Reuss's and Voigt's bounds put the shear modulus between 14.9 and 21.5 GPa."]}, "run_times": {"this_calculation": ["r²SCANh relaxation in a fixed cell for the elastic constants, 9 runs (72 atoms, 2 k-points, spin-polarised): from 71 s (4 steps) to 4.3 min (9 steps) on 32 vCPUs, summing to 19 min."]}}